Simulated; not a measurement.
{"formula": "FeInO3", "space_group": "P6_3/mmc", "property": "magnetocrystalline anisotropy and orbital moments", "method": {"name": "r²SCAN with spin–orbit coupling, in the projected form, by second variation, without the spins' canting", "program": "dft", "known_error": "On insulators with first-row d³ or high-spin d⁵ ions in our tests, it missed the measured anisotropy by up to 0.35 meV per magnetic atom. On eight of those in the DFT code, second variation missed by up to 0.13 meV, which was half of that crystal's measured value, and gave the wrong sign for one with a tiny anisotropy. r²SCAN has no unique form for spins that can tilt. On 60 random magnets with small cells, in the DFT code but with older PAW data and coarser k-meshes, the spin–orbit part in its multicollinear form, which we trust less, differed from the projected form's by a median of 21%, and had the other sign for 6."}, "notes": ["These values belong to the calculated collinear order, which may well not be the real one, and another order would have others.", "None of the insulators with first-row d³ or high-spin d⁵ ions that we set against measurement had a measured anisotropy over 0.3 meV per magnetic atom. Where the calculated one was larger, PBE and r²SCAN have differed by as much as a factor of two or three.", "The anisotropy is for 0 K, and includes the dipolar energy. We haven't tested the orbital moments against measurements.", "An element's sites are numbered as they come in the structure.", "The remaining notes are on the crystal's structure and ground state.", "In our tests on oxides, the gap in r²SCAN with a U missed measured ones by 0.5 eV on average, and was about as often too wide as too narrow.", "r²SCAN+U can choose the wrong magnetic order, or give one to a crystal that really has none."], "caution": "The crystal's structure or ground state is in some doubt; see the notes after the results.", "structure": {"cell": {"a": 3.342, "c": 12.221}, "sites": [["Fe", "2c", "1/3", "2/3", 0.25], ["In", "2a", 0, 0, 0], ["O", "2b", 0, 0, 0.25], ["O", "4f", "1/3", "2/3", 0.0856]], "relaxed_in": "r²SCAN+U (U = 2.5 eV on Fe)", "starting_structure": "a measured one from the Crystallography Open Database"}, "values": {"anisotropy_constant_MJ_per_m3": 1.03, "anisotropy_energy_meV_per_magnetic_atom": 0.38, "easy_axis": "c", "hard_axis": "a", "direction_is_clear_of_the_known_error": true, "orbital_moments_μB": {"spins along c": {"Fe": 0.016}, "spins along [120]": {"Fe": 0.016}}}, "ground_state": {"method": "r²SCAN+U", "program": "dft", "energy_above_hull_meV_per_atom": 12, "magnetic_order": "antiferromagnetic"}, "notes_on_the_results": {"notes": ["In the calculated order, spins are opposed in 2/3 of the Fe–Fe pairs at 3.34 Å. The real crystal's pattern can be another.", "Spin–orbit coupling is added to the collinear state by second variation. In r²SCAN the spin moments within atomic spheres are Fe ±3.71, O1 ±0.10, O2 ±0.09 μB. This calculation leaves out the U, so its moments and gap differ from the ground state's. Without spin–orbit coupling, and on a rough k-mesh, the gap is about 1.3 eV.", "The easiest direction is c. Spins along [120] cost 0.379 meV per magnetic atom more, and along a, the hardest, 0.428. The barrier between the first two is K = 1.03 MJ/m³. The order has less symmetry than the crystal, and this is for the domain whose spins are reversed by the shortest step along [110] and kept by that along a.", "In meV per magnetic atom, the energy along [120] less that along c is made of +0.378 from spin–orbit coupling in second variation and +0.001 from the dipolar fields between the atoms (without a sample's shape). Half the change in each element's spin–orbit energy is Fe +0.360, In +0.033, O −0.011. That splits what two elements cause together equally between them, and would add up to the first part if second order were exact.", "Orbital moments are means over a site's atoms, projected on orthogonalised (Löwdin) atomic orbitals, in second variation, and positive where parallel to the atom's spin.", "The dipolar part is summed over the spin density of the run without spin–orbit coupling. It leaves out each atom's field on itself, taking an atom to be all the points that lie nearest to it. With touching spheres as the atoms, it would be −0.002 meV per magnetic atom, in place of +0.001.", "In its projected form, r²SCAN sees the spin density only along the direction that is being tested, so a tilt of the spins away from that direction has no exchange field. Symmetry lets the spins cant when they lie along some of these directions. The projected form leaves out the energy of that canting, which can exceed the whole anisotropy, and reverse its sign. Second variation in the multicollinear form, which includes canting but can also give an ion a false anisotropy, above all one of spin ½, would make the whole energy along [120] less that along c +0.67 meV per magnetic atom, in place of +0.38.", "The finest k-mesh has 192 points, with a smearing of 0.05 eV. The directions are compared by their free energies at that smearing. The PAW data and the cutoff, of 594 eV, are the defaults of the DFT code.", "The remaining notes are on the crystal's structure and ground state.", "A non-collinear magnetic order, of which none was calculated, is likely to be lower.", "In its magnetic order, a distortion shifts atoms by up to 0.02 Å, which is averaged out in the structure that is given."]}, "run_times": {"this_property": ["r²SCAN single point (40 atoms, 24 k-points, spin-polarised): 35 s on 8 vCPUs (Intel Xeon).", "NumPy and SciPy, dipolar sum over the spin density: 31 s on 8 vCPUs (Intel Xeon).", "r²SCAN single point with force-theorem magnetic anisotropy, continued from the converged state, 3 runs (40 atoms, 24 k-points, spin-polarised): from 2.5 min to 13 min (192-point k-mesh for the non-self-consistent bands) on 8 vCPUs (Intel Xeon), summing to 26 min.", "Together these used 3.6 vCPU-hours."]}}